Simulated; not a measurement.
{"series": "one dangling bond's passivants (at H184, a dangling bond on C, backed by three Si) in a stack of SiO₂ on the polar faces of 4H-SiC, by the passivant", "what_changes": "the passivant", "about": "These values are gathered from the members' own records, and the series may have further members that aren't given here. A pair of members is compared in the methods that have both. The methods disagree on it if two put it in opposite orders, each by more than any stated margin, and it's otherwise too close to tell if one is within that margin. Signs are counted likewise. A percentage is null where the mean size is within the margin. Agreement between methods doesn't show that they're right.", "quantities": [{"quantity": "the binding energy against the free atoms or radicals, in eV, with the Fermi level at mid-gap in 4H-SiC", "methods_and_checks": ["Plane-wave PAW DFT, with waves that fade out about a cutoff of 510 eV and end at 561, the one k-point (¼, ¼, ¼) and 0.01 eV of Gaussian smearing. The meta-GGA r²SCAN and the screened hybrid HSE06 each relaxed all the atoms, at a fixed lattice. The learned potential PET-MAD proposed the forms. Each defect is in its lowest held charge, and a group such as OH is whole unless a note says otherwise. A layer's band edges are calculated apart, in the same functional on a k-mesh, and lined up by the potential at its inner atoms. They are the bulk material's, and lack a thin layer's confinement, though a monolayer's are those of the lone sheet. A crystal's have r²SCAN's shift from spin–orbit coupling, which nothing else has, and a glass's lie in the tails of its bands. Against 10 measured activation energies of H₂'s reaction with dangling bonds and of the H's loss, with zero-point terms, HSE06 was 0.35 eV off on average (16% of their size). That missed our marks, but beat predicting no change between like cases. The others' mean misses were: HISS 0.36 eV (17%), r²SCAN 0.39 eV (18%). At the Si and Ge of a channel, its barriers counted from H₂ in the gas were on average 0.33 eV too low (21%), and its energies to free an H atom 0.48 eV too high (18%). Some of the measured barriers count from H₂ dissolved in the oxide, which could move that first error by 0.1 eV (6%) either way. Those are all in Si, SiGe, SiC or SiO₂, and no other material's, passivant's or step's energy was checked. r²SCAN's anharmonic X–H stretches were on average 2.6% from 12 measured ones, some of them on free surfaces. That failed our check, as it did no better between like cases than predicting no change. Against 10 measured levels of dangling bonds at Si and SiC under SiO₂, HSE06 was 0.58 eV off on average (28% of the gap). That failed our check, as it did no better between like cases than predicting no change. On Si its +1/0 levels were on average 0.31 eV too low (28%), and its 0/−1 levels 0.13 eV too high (12%). On SiC those of a C adatom over a second-layer C, which may not be the measured centre, were 2.01 eV too high (62%). On the hollow site, which was tried afterwards, its +1/0 level was 0.43 eV too low (13%), and its 0/−1 level 0.92 eV too high (28%). Against 46 measured levels of main-group defects in bulk crystals, placed in the middle of such stacks' channels, HSE06 gave a value for 43, and was 0.13 eV off on average (7% of the gap). That missed our marks, but beat predicting no change between like cases. Against 24 measured levels of transition metals placed likewise, HSE06 was 0.18 eV off on average (13% of the gap). That passed our check. Against 9 measured levels in insulators, which are less surely assigned, HSE06 gave a value for 7, and was 0.54 eV off on average (8% of the insulator's calculated gap), mostly too low. That missed our marks, but beat predicting no change between like cases. Against 36 measured valence offsets at insulators, HSE06 was 0.73 eV off on average (36% of their size), mostly too low. That missed our marks, but beat predicting no change between like cases. HSE06's isotropic hyperfine couplings were a median of 22% from 9 measured ones. That missed our marks, but beat predicting no change between like cases. For SiO₂ on the polar faces of 4H-SiC, the HSE06 barrier for holes from 4H-SiC into amorphous SiO₂, at its (0001) face, is 0.64 eV (23%) under the median of 4 laboratories' measurements, which span 1.1 eV. For SiO₂ on the polar faces of 4H-SiC, the HSE06 barrier for electrons from the valence edge of 4H-SiC into amorphous SiO₂, at its (0001) face, is 0.72 eV (12%) under one laboratory's measurement."], "members": [{"member": "F", "note": "The stack was built round an H atom at this site, so a larger passivant may have less room than one that was there as the insulator grew.", "HSE06": 3.58, "HISS": 3.56, "r²SCAN": 3.66}, {"member": "H", "HSE06": 4.43, "HISS": 4.45, "r²SCAN": 4.38}], "agreement": {"margin": 0.05, "all methods": {"on_each_member's_sign": {"agree": 2, "disagree": 0}, "on_each_pair's_order": {"agree": 1, "disagree": 0}}, "HISS against HSE06": {"on_each_member's_sign": {"agree": 2, "disagree": 0}, "on_each_pair's_order": {"agree": 1, "disagree": 0}, "mean_difference": 0.0, "mean_absolute_difference_as_percent_of_the_mean_size": 0.5, "mean_absolute_difference_in_changes_between_members_as_percent_of_their_mean_size": 4.7}, "r²SCAN against HSE06": {"on_each_member's_sign": {"agree": 2, "disagree": 0}, "on_each_pair's_order": {"agree": 1, "disagree": 0}, "mean_difference": 0.015, "mean_absolute_difference_as_percent_of_the_mean_size": 1.6, "mean_absolute_difference_in_changes_between_members_as_percent_of_their_mean_size": 15.3}}}, {"quantity": "the energy that passivation takes up, in eV, with atoms exchanged with their elements and the Fermi level at mid-gap in 4H-SiC", "methods_and_checks": ["Plane-wave PAW DFT, with waves that fade out about a cutoff of 510 eV and end at 561, the one k-point (¼, ¼, ¼) and 0.01 eV of Gaussian smearing. The meta-GGA r²SCAN and the screened hybrid HSE06 each relaxed all the atoms, at a fixed lattice. The learned potential PET-MAD proposed the forms. Each defect is in its lowest held charge, and a group such as OH is whole unless a note says otherwise. A layer's band edges are calculated apart, in the same functional on a k-mesh, and lined up by the potential at its inner atoms. They are the bulk material's, and lack a thin layer's confinement, though a monolayer's are those of the lone sheet. A crystal's have r²SCAN's shift from spin–orbit coupling, which nothing else has, and a glass's lie in the tails of its bands. Against 10 measured activation energies of H₂'s reaction with dangling bonds and of the H's loss, with zero-point terms, HSE06 was 0.35 eV off on average (16% of their size). That missed our marks, but beat predicting no change between like cases. The others' mean misses were: HISS 0.36 eV (17%), r²SCAN 0.39 eV (18%). At the Si and Ge of a channel, its barriers counted from H₂ in the gas were on average 0.33 eV too low (21%), and its energies to free an H atom 0.48 eV too high (18%). Some of the measured barriers count from H₂ dissolved in the oxide, which could move that first error by 0.1 eV (6%) either way. Those are all in Si, SiGe, SiC or SiO₂, and no other material's, passivant's or step's energy was checked. r²SCAN's anharmonic X–H stretches were on average 2.6% from 12 measured ones, some of them on free surfaces. That failed our check, as it did no better between like cases than predicting no change. Against 10 measured levels of dangling bonds at Si and SiC under SiO₂, HSE06 was 0.58 eV off on average (28% of the gap). That failed our check, as it did no better between like cases than predicting no change. On Si its +1/0 levels were on average 0.31 eV too low (28%), and its 0/−1 levels 0.13 eV too high (12%). On SiC those of a C adatom over a second-layer C, which may not be the measured centre, were 2.01 eV too high (62%). On the hollow site, which was tried afterwards, its +1/0 level was 0.43 eV too low (13%), and its 0/−1 level 0.92 eV too high (28%). Against 46 measured levels of main-group defects in bulk crystals, placed in the middle of such stacks' channels, HSE06 gave a value for 43, and was 0.13 eV off on average (7% of the gap). That missed our marks, but beat predicting no change between like cases. Against 24 measured levels of transition metals placed likewise, HSE06 was 0.18 eV off on average (13% of the gap). That passed our check. Against 9 measured levels in insulators, which are less surely assigned, HSE06 gave a value for 7, and was 0.54 eV off on average (8% of the insulator's calculated gap), mostly too low. That missed our marks, but beat predicting no change between like cases. Against 36 measured valence offsets at insulators, HSE06 was 0.73 eV off on average (36% of their size), mostly too low. That missed our marks, but beat predicting no change between like cases. HSE06's isotropic hyperfine couplings were a median of 22% from 9 measured ones. That missed our marks, but beat predicting no change between like cases. For SiO₂ on the polar faces of 4H-SiC, the HSE06 barrier for holes from 4H-SiC into amorphous SiO₂, at its (0001) face, is 0.64 eV (23%) under the median of 4 laboratories' measurements, which span 1.1 eV. For SiO₂ on the polar faces of 4H-SiC, the HSE06 barrier for electrons from the valence edge of 4H-SiC into amorphous SiO₂, at its (0001) face, is 0.72 eV (12%) under one laboratory's measurement."], "members": [{"member": "F", "note": "The stack was built round an H atom at this site, so a larger passivant may have less room than one that was there as the insulator grew.", "HSE06": -2.8, "HISS": -2.91, "r²SCAN": -2.8}, {"member": "H", "HSE06": -2.16, "HISS": -2.18, "r²SCAN": -2.04}], "agreement": {"margin": 0.05, "all methods": {"on_each_member's_sign": {"agree": 2, "disagree": 0}, "on_each_pair's_order": {"agree": 1, "disagree": 0}}, "HISS against HSE06": {"on_each_member's_sign": {"agree": 2, "disagree": 0}, "on_each_pair's_order": {"agree": 1, "disagree": 0}, "mean_difference": -0.065, "mean_absolute_difference_as_percent_of_the_mean_size": 2.6, "mean_absolute_difference_in_changes_between_members_as_percent_of_their_mean_size": 14.1}, "r²SCAN against HSE06": {"on_each_member's_sign": {"agree": 2, "disagree": 0}, "on_each_pair's_order": {"agree": 1, "disagree": 0}, "mean_difference": 0.06, "mean_absolute_difference_as_percent_of_the_mean_size": 2.4, "mean_absolute_difference_in_changes_between_members_as_percent_of_their_mean_size": 18.8}}}]}